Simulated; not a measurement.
{"step": "Al(CH3CH(CH2)CH3)3* → Al(CH3CH(CH2)CH3)2* + CH3CH(CH2)CH3*", "covered_by": "iPr-amd*, 2 in the cell, or 1.1 a nm²", "abbreviations": {"CH3CH(CH2)CH3": "isobutyl, C4H9", "iPr-amd": "N,N'-diisopropylacetamidinate, C8H17N2"}, "face": "θ-CuAl₂(001)", "about": "Part of a network of reactions for the thermal atomic layer deposition of CuAl2 on itself. The slab was cut from the crystal at rev-vdW-DF2's lattice (a = 6.044, c = 4.870 Å), and is 7.1 Å thick, with its lowest 55% of atoms held and Al outermost. In rev-vdW-DF2 it had the lowest surface energy of 29 endings of 9 low-index faces that aren't polar, each in its smallest cell, at chemical potentials midway between those of the film's equilibria with its two neighbouring solids. In rev-vdW-DF2's tests of this slab with Cl, CO and an adatom, a finer k-mesh than the energies' moved an energy of adsorption by up to 0.07 eV (5.8%), a wider cell (where the site was the same) by 0.02 eV (1.8%), and more held layers by 0.10 eV (8.0%), where the percentages are of those energies' mean size. The film is taken to be this form of the crystal, though it may grow in another, or be amorphous.", "method": "Plane-wave PAW DFT in our DFT code. rev-vdW-DF2 made the structures and vibrations, from starts that learned potentials proposed, and r²SCAN+rVV10, optB88-vdW and RPBE are single points on those structures. optB88-vdW is close kin to rev-vdW-DF2, so their agreement shows little. RPBE has no dispersion, so it binds large fragments too weakly, to the slab and to each other. A star marks what is adsorbed. Energies are electronic, with no zero-point energy unless they say so. PET-MAD ran with D3 dispersion. The slab is Al80Cu30, with its lowest 60 atoms held, in a cell of 1.83 nm² by 27.5 Å, with a dipole correction. Its k-mesh is 2×2 shifted for structures and 3×3 for energies, which are extrapolated from a Gaussian smearing of 0.2 eV. Each energy had a search for lower electronic states. rev-vdW-DF2's also tested for a magnet, and the other methods have spin only where it found one. In a bond or a structure the slab's atoms are marked (s) and the layer's (l), and z is from the slab's highest atom under the layer alone. Atoms count as bonded within 1.22 times the sum of their covalent radii plus 0.1 Å, and hollows of different stacking aren't told apart. Wavenumbers are with the slab held still, so by the reduced mass the stretch of a bond to one of its atoms is too low, by up to about half where that atom is much the lighter. The layer is held still too, so the stretch of a heavy atom's bond to one of its light atoms can be several times too low. The layer's copies are spectators, and whatever the equation names is added to them. Every structure has that same count, which stay whole on the slab but are arranged anew, and its energy is taken against the layer alone, as its own search arranged it, which needn't be the lowest way. What is added can squeeze the spectators into the rest of a small cell, which can cost more than on a wide face at this coverage. Only a metal atom that is added, bare or in a complex, may bond to spectators, and not if one of its ligands is their like. Any other bond to one counts as another species, and so as another step. Whether such a layer would form, or last at a process's temperature, isn't tested here. Each reactant and product is at its lowest found, in a cell of its own with the whole layer. But Al(CH3CH(CH2)CH3)3* was sought by landing the free molecule, so a lower form may lie behind a barrier. A path may pass through such a form, and the values still count from the given one.", "the_layer_alone_in_rev-vdW-DF2": {"copies_by_their_bonds": {"N to 1 Al (×2)": 2}}, "search": "The learned potential PET-MAD began 18 scans and 40 guesses with the bonds half made, tried tops in 64 further arrangements of the spectators, and refined the lowest. DFT tried 2 of its lowest paths, and a lower one may exist. Moves between sites, of the spectators too, are taken to be faster than the step.", "known_errors": ["Against 15 barriers of small molecules on Ru, Rh, Ir and NiAl, derived from measurements (three are those of functionals that match molecular beams, one of them RPBE), the mean absolute error was 0.41 eV (46% of the mean size) in rev-vdW-DF2, 0.50 (55%) in r²SCAN+rVV10, 0.35 (39%) in optB88-vdW and 0.16 (18%) in RPBE. On average rev-vdW-DF2 put the 7 from the gas 0.56 eV (77%) too low, the 5 splittings on the surface 0.29 eV (31%) too low and the 3 recombinations 0.28 eV (22%) too high. In rev-vdW-DF2, 29 differences between them of over 0.2 eV (0.87 on average) were 58% off, and 86% had the right sign. So rev-vdW-DF2 missed our pass mark (0.2 eV and 25%, with differences under 50% off and 85% right in sign). RPBE met it. Trends between faces are barely tested. No measured case had a halogen, a precursor or a large ligand, or was on Mo or a silicide.", "In all 26 whole reactions that were checked against tabulated enthalpies (of metal halides, carbonyls and RuO₄), all four methods put the way from the gaseous precursor to the film too far uphill, by a mean 1.6 to 1.9 eV a molecule (47% to 57% of the mean size). Their spread doesn't show this error, and how it's shared among the steps is unknown.", "That check is of clean faces. Among spectators only two values were checked, water's binding among O on Ru and CO's barrier to burning among O on Rh (with 0.44 of a layer, against the measured 0.5), and the mean absolute error was 0.18 eV (20% of the mean size) in rev-vdW-DF2, 0.33 (37%) in r²SCAN+rVV10, 0.18 (21%) in optB88-vdW and 0.27 (30%) in RPBE. These are too few for a pass.", "A lower arrangement may exist. A fragment that is no step's reactant has seldom had such a start.", "Of 161 random states and tops on covered faces, a search twice as long from another seed found one lower by over 0.1 eV for 29 (18%), by 1.12 eV at most, and only a higher one for 25. It found one for 1 of the 2 that had none.", "In 14 random cases with no spin in the narrower cells, VASP's r²SCAN+rVV10 gave the saddles' heights over their two ends within 0.008 eV of this program's on average (1.0% of their mean size), and 0.04 eV at worst."], "outcome": "On the lowest proposed path DFT found no saddle, and its start relaxed straight to the products. The top is no stationary point: DFT relaxed it with its reacting coordinates held where PET-MAD's path was highest, and with springs on any other bond within the adsorbate that was about to part.", "top_above_the_reactants_eV": {"covered": {"rev-vdW-DF2": 0.53, "r²SCAN+rVV10": 0.38, "optB88-vdW": 0.64, "RPBE": 1.39, "range": "1.01 eV, 137% of their mean size (0.26 eV without RPBE)"}}, "top_above_the_free_molecule_eV": {"covered": {"rev-vdW-DF2": -0.31, "r²SCAN+rVV10": -0.49, "optB88-vdW": -0.57, "RPBE": 2.92, "range": "3.49 eV, 325% of their mean size (0.26 eV without RPBE)", "signs": "differ, but only by RPBE's"}}, "rates": {"about": "By transition-state theory, at kT/h over the highest in free energy of the top and the two sides, with no tunnelling, diffusion or count of equivalent paths. Where two fragments meet, a constant is per site, and is to be multiplied by both coverages. The adsorbate's atoms vibrate harmonically on a rigid slab, with imaginary modes and those under 50 cm⁻¹ raised to that, which understates the entropy of what is loosely bound. They leave out the layer's own vibrations and the entropy of its arrangements. The products apart have no energy here, so no rise to them is counted.", "°C": [200, 300, 400], "forward": {"rev-vdW-DF2_zero_point_change_to_the_top_eV": 0.0, "rev-vdW-DF2_prefactor_over_the_top_at_300_°C_per_s": "7.0e+10", "log10_rate_constant_per_s": {"rev-vdW-DF2": [5.2, 6.1, 6.8], "r²SCAN+rVV10": [6.8, 7.5, 7.9], "optB88-vdW": [4.0, 5.2, 6.0], "RPBE": [-4.0, -1.4, 0.4], "range": [10.8, 8.9, 7.5], "range_without_RPBE": [2.8, 2.3, 1.9]}}, "from_the_gas": {"about": "Of an ideal gas that is trapped at every collision, and then either leaves or takes this step, on 15 sites a nm². It assumes a free way to where the path begins, which may be a ready hole in the layer, so the real chance may be orders of magnitude lower.", "collisions_per_site_and_s_at_10_Pa": [5700.0, 5200.0, 4800.0], "log10_chance_per_collision_if_the_way_in_is_free": {"rev-vdW-DF2": [-6.1, -6.5, -6.7], "r²SCAN+rVV10": [-4.1, -4.8, -5.3], "optB88-vdW": [-3.3, -4.2, -4.8], "RPBE": [-40.5, -34.9, -30.9], "range": [37.2, 30.7, 26.1], "range_without_RPBE": [2.8, 2.3, 1.9]}}}, "in_rev-vdW-DF2": {"apart": {"Al(CH3CH(CH2)CH3)3*": "no bond to the slab"}, "along_the_path": {"top": {"eV_against_the_top_on_the_structures_mesh": 0.0, "parting_Al1–C2_Å": 2.67, "bonded": "Al to 4 Al and 1 Cu; C to 1 Al (×2)"}, "after": {"eV_against_the_top_on_the_structures_mesh": -0.05, "parting_Al1–C2_Å": 3.17, "bonded": "Al to 4 Al and 1 Cu; C to 1 Al (×2)"}}, "at_the_top": {"bonds_to_the_slab_Å": {"Al1–Cu(s)": [2.47], "Al1–Al(s)": [2.7, 2.8, 2.85, 2.95], "C2–Al(s)": [2.1], "C15–Al(s)": [2.23]}, "own_bonds_Å": {"C2–C5": 1.55, "C5–C7": 1.53, "C5–C11": 1.52, "Al1–C15": 2.25, "C15–C18": 1.54, "C18–C20": 1.52, "C18–C24": 1.54, "Al1–C28": 2.02, "C28–C31": 1.53, "C31–C33": 1.53, "C31–C37": 1.53}, "bader_charge_e": -0.71, "bader_charges_e": {"Al1": 1.68, "C2": -0.68, "C5": 0.08, "C7": 0.02, "C11": 0.01, "C15": -0.82, "C18": 0.08, "C20": 0.01, "C24": 0.01, "C28": -0.63, "C31": 0.08, "C33": 0.01, "C37": 0.02}, "work_function_eV": {"the_layer_alone": 2.96, "with_it": 2.9}, "wavenumbers_cm-1": "41 62 66 76 83 98 104 110 114 122 126 137 156 166 187 197 212 214 235 248 251 258 293 310 314 319 351 381 388 401 407 412 431 493 529 539 551 595 658 803 808 818 891 899 904 926 930 933 941 945 946 990 1001 1002 1048 1052 1054 1133 1143 1147 1152 1157 1171 1193 1195 1201 1280 1285 1290 1300 1306 1311 1337 1339 1341 1356 1358 1360 1366 1378 1389 1413 1426 1427 1432 1434 1437 1440 1442 1448 1449 1451 1457 2857 2862 2868 2872 2879 2892 2902 2910 2911 2914 2918 2918 2923 2924 2940 2973 2975 2976 2982 2984 2985 2986 2989 3002 3012 3013 3021", "to_the_nearest_spectators_Å": ["H39–H(l) 1.96", "H35–H(l) 2.03"], "structure_Å": "Al1 0.00 0.00 1.26; C2 -1.05 -2.32 2.05; H3 -0.52 -3.29 1.98; H4 -0.29 -1.70 2.57; C5 -2.25 -2.48 3.02; H6 -3.06 -1.78 2.73; C7 -1.84 -2.17 4.47; H8 -2.71 -2.24 5.15; H9 -1.08 -2.90 4.81; H10 -1.41 -1.17 4.58; C11 -2.80 -3.90 2.96; H12 -3.61 -4.05 3.70; H13 -3.21 -4.15 1.96; H14 -2.00 -4.62 3.17; C15 -1.97 0.77 2.04; H16 -2.92 0.28 1.74; H17 -1.58 0.01 2.74; C18 -2.31 2.00 2.90; H19 -2.88 2.70 2.26; C20 -1.08 2.74 3.41; H21 -1.38 3.63 3.98; H22 -0.49 2.10 4.09; H23 -0.43 3.06 2.58; C24 -3.20 1.57 4.08; H25 -4.14 1.11 3.73; H26 -2.67 0.83 4.70; H27 -3.46 2.42 4.73; C28 1.16 0.29 2.89; H29 0.48 0.23 3.76; H30 1.45 1.35 2.80; C31 2.42 -0.52 3.24; H32 3.13 -0.46 2.38; C33 2.11 -2.00 3.49; H34 1.82 -2.52 2.56; H35 2.98 -2.51 3.91; H36 1.28 -2.10 4.21; C37 3.11 0.05 4.48; H38 4.06 -0.47 4.69; H39 3.33 1.12 4.36; H40 2.46 -0.06 5.36; Cu(s) -0.11 -0.11 -1.21; Al(s) -1.88 1.37 -0.11; Al(s) 1.35 1.82 -0.38; Al(s) -1.48 -2.08 0.01; Al(s) 1.78 -1.66 -0.41; H(l) 3.66 2.98 3.84; H(l) 4.29 -3.58 2.79"}}, "notes": ["On the clean face's lowest proposed path DFT found no saddle, as it only falls towards the products, so there is no top to compare.", "Al(CH3CH(CH2)CH3)3* is bound differently on the clean face (Al to 2 Al; C to 1 Al), so the two faces' values are of unlike states.", "In RPBE the reactant lies above the free molecule at this structure, so barriers and rates from that state mean little there."], "doubts": ["The barrier to getting through the layer from the gas has no estimate here, and may be what limits this step.", "Some of these results are doubtful; see the notes after them."], "notes_on_the_results": {"doubts": ["In rev-vdW-DF2 2 of 5 starts of Al(CH3CH(CH2)CH3)3* didn't stay as they were. The lowest of those became Al(CH3CH(CH2)CH3)* + 2 CH3CH(CH2)CH3*, 0.09 eV below the given state, which may be short-lived.", "In rev-vdW-DF2 1 of 4 starts of Al(CH3CH(CH2)CH3)3* on the clean face didn't stay as they were. The lowest of those became Al(CH3CH(CH2)CH3)2* + CH3CH(CH2)CH3*, 0.08 eV above the given state, which may be short-lived."]}, "run_times": ["a search for a fragment's layers with the learned potential PET-MAD (245 atoms): 4,345 s on 16 vCPUs (AMD EPYC).", "anneals by molecular dynamics, and relaxations with a learned potential, and not DFT (164 atoms): 120 s on one shared H100.", "relaxations with a learned potential, and not DFT (164 atoms): 2 s on one shared H100.", "rev-vdW-DF2 relaxation of a slab in our DFT code, 5 runs (164 atoms): 231 to 650 s each on 16 vCPUs (AMD EPYC).", "rev-vdW-DF2 single point on a slab in our DFT code, with a search for lower electronic states, 2 runs (164 atoms): 101 to 280 s each on 16 vCPUs (AMD EPYC, Intel Xeon).", "a search for a fragment's poses with the learned potential PET-MAD (150 atoms): 2,524 s on 16 vCPUs (AMD EPYC).", "a search for a step's saddles with the learned potential PET-MAD, 2 runs (150 to 204 atoms): 2,842 to 3,580 s each on 16 vCPUs (AMD EPYC).", "a search for a fragment's poses among spectators with the learned potential PET-MAD (204 atoms): 8,593 s on 16 vCPUs (Intel Xeon).", "rev-vdW-DF2 search for a saddle and its ends in our DFT code, with the learned potential PET-MAD choosing the steps (204 atoms): 2,002 s on 16 vCPUs (AMD EPYC).", "r²SCAN+rVV10 single point on a slab in our DFT code, with a search for lower electronic states (164 atoms): 259 s on 16 vCPUs (AMD EPYC).", "optB88-vdW single point on a slab in our DFT code, with a search for lower electronic states (164 atoms): 109 s on 16 vCPUs (AMD EPYC).", "RPBE single point on a slab in our DFT code, with a search for lower electronic states (164 atoms): 92 s on 16 vCPUs (AMD EPYC).", "rev-vdW-DF2 single point on a slab in our DFT code, with a search for lower electronic states (204 atoms): 181 s on 32 vCPUs (AMD EPYC).", "r²SCAN+rVV10 single point on a slab in our DFT code, with a search for lower electronic states (204 atoms): 464 s on 32 vCPUs (Intel Xeon).", "optB88-vdW single point on a slab in our DFT code, with a search for lower electronic states (204 atoms): 55 s on 32 vCPUs (AMD EPYC).", "RPBE single point on a slab in our DFT code, with a search for lower electronic states (204 atoms): 43 s on 32 vCPUs (AMD EPYC).", "rev-vdW-DF2 force constants of an adsorbate by finite differences in our DFT code, 7 runs (204 atoms): 798 to 1,971 s each on 16 vCPUs (AMD EPYC, Intel Xeon)."]}